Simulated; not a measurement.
{"guest": "Si", "face": "Pd(111)", "about": "Si on the face and between the atoms under it. That bears on whether it gathers at the face of a growing film of Pd, or is buried in it.", "coverage": "1 Si atom in the cell, or 1.7 on each nm²", "method": "Plane-wave PAW DFT in VASP 6.6.1, with its usual datasets at 450 eV. rev-vdW-DF2 made the structures, from the proposals of the learned potential PET-MAD. RPBE, BEEF-vdW and r²SCAN+rVV10 are single points on those, with all lengths scaled to each one's own lattice. The face is an ideal one, in a small cell with no other defect, and energies are electronic unless they say otherwise. The slab is Pd54, 11.3 Å thick with its lowest 18 atoms held, in a cell of 0.60 nm² by 24.8 Å. Its k-mesh is 3×3 for structures and 4×4 shifted for energies, which are extrapolated from a Gaussian smearing of 0.2 eV, and have a dipole correction. The slab's runs have no spin, and each state was tested for a magnet from one start in rev-vdW-DF2. Against rev-vdW-DF2's, lengths are +1.8% in RPBE, +1.8% in BEEF-vdW, -0.3% in r²SCAN+rVV10. A depth is measured from the surface that a ball of radius 4 Å traces as it rolls over the film's nuclei. An atom is on the face where that is negative, shallow down to 2.15 Å, and deep from there to 4.3 Å.", "search": "PET-MAD relaxed 45 starts of the atom, on the face and under it, and found 4 minima that leave the other atoms on their sites. DFT relaxed the lowest few of each zone, and also started in up to three shallow holes where PET-MAD has no minimum. A zone's state is the lowest that ended there. Any structure in which whole planes of the film had slid was set aside, even if lower, since these values are for the unfaulted film. PET-MAD then tried 9 bands between near minima, and 48 pushes of the atom. A top is the highest saddle that DFT converged on the lowest route that was found between two states, and was followed down on both sides. A route may begin at any site on the face whose depth is less than −0.8 Å, since moves along the face are taken to be easier. A lower state or route may exist, and a hop this near the face needn't have the bulk's barrier.", "known_errors": ["Our check against measurements, mostly quoted ones, had only lone atoms in pure metals, with no halogen and only two on a lattice site. It added the interstitials' zero-point energies. For the deepest H's energy against the enthalpy of solution in the bulk, in 14 cases (H), rev-vdW-DF2 was off by a mean 0.11 eV (24% of their mean size), and by 21% in the changes between them, which met our mark. The first figure is 42% in RPBE, 52% in BEEF-vdW and 23% in r²SCAN+rVV10. For the face's state against the deepest, beside the enthalpy of segregation, in 15 cases (C, S, Si and H), rev-vdW-DF2 was off by a mean 0.29 eV (23% of their mean size), and by 56% in the changes between them, which missed our mark. The first figure is 25% in RPBE, 25% in BEEF-vdW and 30% in r²SCAN+rVV10. Those on a lattice site were off by 0.70 eV (50%) and 0.75 eV (79%), against measurements that we had marked beforehand as weak.", "For the barriers against measured ones, most of which are of diffusion in the bulk and were set beside the inner hop's, in 15 cases (C, H, N and O), rev-vdW-DF2 was off by a mean 0.24 eV (18% of their mean size), and by 34% in the changes between them, which missed our mark. The first figure is 17% in RPBE, 19% in BEEF-vdW and 19% in r²SCAN+rVV10.", "In random samples, the differences between a case's states and tops moved by a mean 0.01 eV (1% of their mean size) and at most 0.10 eV, in 174 cases, with two more k-points each way in rev-vdW-DF2. Lone atoms' formation energies then moved by a mean 0.01 eV (1% of their mean size) and at most 0.14 eV, in 171 cases. The Bader charges' grid wasn't tested.", "Our DFT code, a second code with its own datasets, differed on the energies between states and tops by a mean 0.02 eV (1% of their mean size) and at most 0.14 eV, in 122 cases, and in r²SCAN+rVV10 by a mean 0.02 eV (1% of their mean size) and at most 0.15 eV, in 122 cases. It didn't repeat the formation energies.", "On lattice sites, a larger slab moved those differences in rev-vdW-DF2 by a mean 0.11 eV (13% of their mean size) and at most 0.53 eV, in 18 cases, and the formation energies by a mean 0.09 eV (5% of their mean size) and at most 0.59 eV, in 20 cases.", "Between the atoms, a larger slab moved those differences in rev-vdW-DF2 by a mean 0.08 eV (4% of their mean size) and at most 0.37 eV, in 9 cases, and the formation energies by a mean 0.05 eV (4% of their mean size) and at most 0.20 eV, in 9 cases.", "With three times the starts, on the same potential, 1 of 119 states and 1 of 15 tops were new or over 0.05 eV lower."], "states": {"on the face": {"formation_energy_eV": {"from": "solid Si", "rev-vdW-DF2": -1.33, "RPBE": -1.17, "BEEF-vdW": -1.11, "r²SCAN+rVV10": -1.36, "range": "0.25 eV, 20% of their mean size", "signs": "agree"}, "in_rev-vdW-DF2": {"depth_Å": -1.92, "height_over_the_clean_face's_outermost_atoms_Å": 1.62, "nearest_neighbours_Å": {"Pd": [2.29, 2.29, 2.29]}, "bader_charge_e": 0.94, "largest_move_of_a_film_atom_Å": 0.07, "strain_energy_of_the_film_without_its_guests_on_the_structures_mesh_eV": 0.06, "wavenumbers_cm-1": "218 220 333", "it_and_its_neighbours_Å": "Si 0.00 0.00 1.62; Pd 1.43 -0.82 0.04; Pd -1.43 -0.82 0.04; Pd 0.00 1.65 0.04"}}, "shallow": "No minimum was found that leaves the other atoms on their sites. DFT's starts there ended 3 with one of the film's atoms moved by over 1.5 Å. The lowest structure at that depth, with one of the film's atoms moved by over 1.5 Å, lies -0.68 eV from the state on the face, in rev-vdW-DF2 on the structures' mesh.", "deep": {"formation_energy_eV": {"from": "solid Si", "rev-vdW-DF2": -0.61, "RPBE": -1.02, "BEEF-vdW": -1.02, "r²SCAN+rVV10": -0.79, "range": "0.41 eV, 48% of their mean size", "signs": "agree"}, "energy_over_that_on_the_face_eV": {"rev-vdW-DF2": 0.72, "RPBE": 0.15, "BEEF-vdW": 0.09, "r²SCAN+rVV10": 0.57, "range": "0.63 eV, 165% of their mean size", "signs": "agree"}, "in_rev-vdW-DF2": {"depth_Å": 3.34, "height_over_the_clean_face's_outermost_atoms_Å": -3.2, "nearest_neighbours_Å": {"Pd": [2.21, 2.21, 2.21, 2.22, 2.22, 2.22]}, "bader_charge_e": 1.79, "largest_move_of_a_film_atom_Å": 0.43, "strain_energy_of_the_film_without_its_guests_on_the_structures_mesh_eV": 1.88, "wavenumbers_cm-1": "398 398 457", "it_and_its_neighbours_Å": "Si 0.00 0.00 -3.20; Pd 1.52 0.87 -1.86; Pd -1.53 0.87 -1.86; Pd 0.00 -1.77 -1.87; Pd 0.00 1.73 -4.59; Pd 1.50 -0.87 -4.59; Pd -1.50 -0.87 -4.59"}}}, "barriers": {"rates": "By transition-state theory for one atom, at kT/h over the highest in free energy of the top and the two states, with no tunnelling or count of equivalent paths. Only that atom vibrates, harmonically and as in rev-vdW-DF2, with modes under 50 cm⁻¹ raised to that. At a top it has the two modes across its own motion.", "°C": [200, 300, 400], "from the face to the deep state": {"route": "PET-MAD's route has 3 saddles, of which DFT tried the highest 3.", "inward": {"no_single_barrier_or_rate": "In rev-vdW-DF2 on the structures' mesh, the route passes a minimum 0.68 eV under this state, at a depth of 0.8 Å, from which it has to climb 1.86 eV. That minimum would hold the atom, and the top's height wouldn't give the time that this way takes.", "top_over_this_state_eV": {"rev-vdW-DF2": 1.08, "RPBE": 0.45, "BEEF-vdW": 0.46, "r²SCAN+rVV10": 0.95, "range": "0.63 eV, 86% of their mean size"}}, "outward": {"no_single_barrier_or_rate": "In rev-vdW-DF2 on the structures' mesh, the route passes a minimum 1.46 eV under this state, at a depth of 0.8 Å, from which it has to climb 1.74 eV. That minimum would hold the atom, and the top's height wouldn't give the time that this way takes.", "top_over_this_state_eV": {"rev-vdW-DF2": 0.37, "RPBE": 0.3, "BEEF-vdW": 0.37, "r²SCAN+rVV10": 0.38, "range": "0.08 eV, 23% of their mean size"}}, "top_in_rev-vdW-DF2": {"depth_Å": 1.13, "height_over_the_clean_face's_outermost_atoms_Å": -0.91, "nearest_neighbours_Å": {"Pd": [2.22, 2.24, 2.26, 2.33, 2.34, 2.35]}, "bader_charge_e": 1.56, "largest_move_of_a_film_atom_Å": 1.69, "strain_energy_of_the_film_without_its_guests_on_the_structures_mesh_eV": 3.38, "wavenumbers_cm-1": "301 455", "it_and_its_neighbours_Å": "Si 0.00 0.00 -0.91; Pd -0.48 1.58 -2.40; Pd 1.84 -1.29 -0.86; Pd 1.08 0.73 0.94; Pd -1.93 0.62 0.24; Pd -0.55 -1.87 0.39; Pd -1.73 -0.95 -2.19"}, "minima_on_its_two_sides_in_rev-vdW-DF2": {"outer": {"is": "with one of the film's atoms moved by over 1.5 Å", "depth_Å": 0.82, "eV_against_the_top_on_the_structures_mesh": -1.86}, "inner": {"is": "with one of the film's atoms moved by over 1.5 Å", "depth_Å": 2.58, "eV_against_the_top_on_the_structures_mesh": -0.82}}}}, "doubts": ["Some of these results are doubtful; see the notes after them."], "notes_on_the_results": {"doubts": ["The deep state isn't the lowest that was found. A structure with one of the film's atoms moved by over 1.5 Å lies 0.41 eV lower, in rev-vdW-DF2 on the structures' mesh, and such structures weren't sought for themselves."]}, "run_times": ["rev-vdW-DF2 single points on a crystal at several volumes in VASP, 2 runs (1 to 2 atoms): 374 to 395 s each on 16 vCPUs (AMD EPYC).", "RPBE single points on a crystal at several volumes in VASP, 2 runs (1 to 2 atoms): 23 to 25 s each on 16 vCPUs (AMD EPYC).", "BEEF-vdW single points on a crystal at several volumes in VASP, 2 runs (1 to 2 atoms): 225 to 395 s each on 16 vCPUs (AMD EPYC, Intel Xeon).", "r²SCAN+rVV10 single points on a crystal at several volumes in VASP, 2 runs (1 to 2 atoms): 84 to 367 s each on 16 vCPUs (AMD EPYC).", "a search with the learned potential PET-MAD, 5 runs (54 to 55 atoms): 13 to 1,764 s each on 16 vCPUs (AMD EPYC).", "rev-vdW-DF2 relaxation of a slab in VASP, with the learned potential PET-MAD choosing the steps, 9 runs (54 to 55 atoms): 607 to 2,225 s each on 16 vCPUs (AMD EPYC, Intel Xeon).", "rev-vdW-DF2 single point on a slab in VASP, with Bader's charges by critic2, 5 runs (54 to 55 atoms): 716 to 858 s each on 16 vCPUs (AMD EPYC, Intel Xeon).", "RPBE, BEEF-vdW and r²SCAN+rVV10 single points on a slab in VASP, 4 runs (54 to 55 atoms): 1,892 to 3,802 s each on 16 vCPUs (AMD EPYC).", "rev-vdW-DF2 test for spin in VASP (54 atoms): 1,573 s on 16 vCPUs (AMD EPYC).", "rev-vdW-DF2 test for spin, force constants of a guest, and single point without it in VASP, 3 runs (55 atoms): 2,777 to 3,481 s each on 16 vCPUs (AMD EPYC).", "rev-vdW-DF2 search for a saddle in VASP, with the learned potential PET-MAD choosing the steps, 3 runs (55 atoms): 1,457 to 2,074 s each on 16 vCPUs (AMD EPYC, Intel Xeon).", "rev-vdW-DF2 band between two minima in VASP, with the learned potential PET-MAD choosing the steps (55 atoms): 3,826 s on 32 vCPUs (Intel Xeon).", "rev-vdW-DF2 relaxations from a saddle's two sides in VASP, with the learned potential PET-MAD choosing the steps (55 atoms): 4,509 s on 16 vCPUs (Intel Xeon)."]}